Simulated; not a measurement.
{"formula": "YTaO4", "space_group": "I4_1/a", "property": "point defect", "of": {"defect": "N on O's site"}, "method": {"name": "HSE06 supercell at one k-point, with the atoms held where r²SCAN left them after a search in PBEsol, and corrected for its size", "program": "VASP 6.6.1, with our DFT code for the band gap and the permittivities, and pydefect 0.10.1 for the correction"}, "notes": ["Charges from +3 to −1 were calculated, in a supercell of 60 atoms whose images lie 9.9 Å apart. There, at one mean-value k-point, away from Γ, VASP relaxed 18 defect structures with PBEsol, and then, with r²SCAN, the best at each charge that the defect held. A relaxation stops, often at its first step in the second functional, once it is predicted to gain under 4 meV more in the first or 8 meV in the second, and that gain is counted. One that runs out of steps may have up to 50 meV left. The size correction (after Kumagai and Oba) uses a static permittivity of 15 to 21 by axis.", "In such a compound of Ta, HSE06's gap may be too wide as well as too narrow, and the levels' depths err with it.", "The remaining notes are on the crystal's structure and ground state.", "In a wide-gap oxide of Ti, V, Nb, Ta, Mo or W, the gap in r²SCAN is typically 0 to 15% below the measured edge of absorption, by our tests."], "caution": "Some of these results are doubtful; see the notes after them.", "structure": {"origin_choice": 2, "cell": {"a": 5.198, "c": 10.96}, "sites": [["Y", "4a", 0, 0.25, 0.125], ["Ta", "4b", 0, 0.25, 0.625], ["O", "16f", 0.1793, 0.0015, 0.7156]], "relaxed_in": "r²SCAN", "starting_structure": "a guess, made by putting other elements into another crystal's structure, and relaxing or resizing it with learned potentials"}, "values": {"host_band_gap_eV": 6.06, "stable_charges": [3, 2, 1, -1], "further_charges_may_be_stable": true, "transition_levels": [{"charges": "+3/+2", "above_valence_band_eV": 1.16, "below_conduction_band_eV": 4.9}, {"charges": "+2/+1", "above_valence_band_eV": 1.97, "below_conduction_band_eV": 4.08}, {"charges": "+1/-1", "above_valence_band_eV": 1.99, "below_conduction_band_eV": 4.07}]}, "ground_state": {"method": "r²SCAN", "program": "our DFT code", "energy_above_hull_meV_per_atom": 15, "magnetic_order": "none"}, "notes_on_the_results": {"notes": ["VASP then ran HSE06 on five of the defect's structures and on the perfect cell, with the atoms held. Those are the states that were stable in r²SCAN or might become so, and the hybrid hasn't tested any other charge. The valence-band top is the perfect cell's highest level, moved by r²SCAN's step from its k-point to the true top, and the gap of 6.1 eV is HSE06's by our DFT code. These values leave out spin–orbit coupling, which narrows the ground state's gap by 0.02 eV.", "As the Fermi level rises through the gap, the defect's charge goes from +3 to +2, then +1, then −1. (+3/+2) lies 1.16 eV above the valence-band top and 4.90 eV below the conduction-band bottom. (+2/+1) lies 1.97 eV above the valence-band top and 4.08 eV below the conduction-band bottom. (+1/−1) lies 1.99 eV above the valence-band top and 4.07 eV below the conduction-band bottom. It takes more than one electron at once (negative U), and there the charge 0 lies 0.12 eV higher.", "Counting from the valence-band top, the study from r²SCAN's energies, in the same gap, has (+3/+2) at 1.12 eV; (+2/0) at 1.89 eV; (0/−1) at 1.92 eV.", "At a charge of −1, it has 2 Ta at 1.90 to 2.26 Å and 2 Y at 2.35 to 2.38 Å, where O had 1 Ta at 1.88 Å and 2 Y at 2.34 to 2.37 Å, and lies 0.3 Å off the site. At a charge of +1, it has 1 O at 1.49 Å, 1 Ta at 2.00 Å and 2 Y at 2.41 Å, where O had 1 Ta at 1.88 Å and 2 Y at 2.34 to 2.37 Å, and lies 0.3 Å off the site, and one O atom has moved 1.0 Å towards the defect's site. At a charge of +2, with one unpaired electron and 68% of the atoms' spin on one N, it has 1 O at 1.39 Å and 1 Y at 2.34 Å, where O had 1 Ta at 1.88 Å and 2 Y at 2.34 to 2.37 Å (of which 1 Y is now 3.47 Å away and 1 Ta is now 2.10 Å away), and lies 1.1 Å off the site. At a charge of +3, it has 1 O at 1.28 Å and 1 Y at 2.46 Å, where O had 1 Ta at 1.88 Å and 2 Y at 2.34 to 2.37 Å (of which 1 Y is now 3.66 Å away and 1 Ta is now 2.12 Å away), and lies 1.3 Å off the site.", "At a charge of +3, HSE06 leaves a force of 1.4 eV/Å, net of any in the perfect cell, on an atom, so that state might gain up to some tenths of an eV by relaxing.", "No charge more positive than +3 was calculated, though it may reach one, so a level may be missing. Only the nearest neighbours are listed, so longer bonds may be left out.", "The remaining notes are on the crystal's structure and ground state.", "The crystal lies 15 meV per atom above another structure of this formula, a measured one (COD 1535553) in space group P2/c."], "on_the_method": {"known_error": "Only two deep acceptors' levels were checked, which were 0.06 and 0.13 eV deeper than measured."}}, "run_times": {"this_property": ["Our DFT code, r²SCAN single point (12 atoms, 75 k-points): 7 s on 4 vCPUs (Intel Xeon).", "Our DFT code, HSE06 single point with band energies (12 atoms, 32 k-points, bands at 4 k-points): 28 s on 16 vCPUs (Intel Xeon).", "Our DFT code, r²SCAN single point with band energies (12 atoms, 128 k-points, bands at 4 k-points): 9 s on 4 vCPUs (Intel Xeon).", "Our DFT code, r²SCAN DFPT Γ-point phonons, permittivity and Born charges with their ground state (12 atoms, 75 k-points, further k-points of its own for the field's response): 15 s on 16 vCPUs (AMD EPYC).", "pydefect, finite-size charge corrections, 23 runs: 2 to 3 s each on 4 vCPUs (Intel Xeon), summing to 50 s.", "Its runs, timed or not, include those on the perfect crystal, and the semilocal search for the defect's structures."]}}